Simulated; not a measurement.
{"subject": "a clean grain boundary", "material": "Cu (fcc)", "boundary": "Σ9 (5 5 11)/(1 1 13)[1-10] asymmetric tilt boundary", "method": "Plane-wave PAW DFT in our DFT code, at 0 K, without vibrations or spin–orbit coupling. The cell is a periodic bicrystal of 96 atoms, with two equivalent boundaries about 13 Å apart. r²SCAN relaxed its atoms (to 0.01 eV/Å, from a shaken start in place of the program's test for saddles) and its third vector, with the other two held at r²SCAN's bulk lattice. The boundary's energy is the bicrystal's excess over the perfect crystal, on the same k-points in the plane. The work of separation is the energy to part one boundary into two faces in the same repeat, so it has no plastic work and no larger reconstruction. The faces are as the cut leaves them, and may keep part of the boundary. r²SCAN relaxed the faces on a coarser mesh, and their energy is on the bicrystal's. The values in PBEsol and RPBE are single points on r²SCAN's structures, scaled evenly to each method's own bulk volume. The bicrystal's mesh has 88 k-points, a Gaussian smearing of 0.15 eV is extrapolated to none, and the smooth cutoff's middle is 450 eV in r²SCAN, 450 eV in PBEsol and 450 eV in RPBE. The search for lower electronic states was on for these energies.", "search": "Potentials only proposed the structures. 1,751 trials, many with annealing, varied the grains' slide and the boundary's number of atoms, in repeats of up to 2 coincidence cells. Most ran on the learned potential NEP89, and the learned potential PET-MAD ranked the best. The first two searches, which were independent, ended on the same energy. r²SCAN relaxed 4 candidates, and this is the lowest that ended soundly, or the simplest within 0.003 J/m² plus 0.7% of it. The cut is the weakest that the potential found among 72 flat and wavy ones, with the two weakest compared in r²SCAN.", "lab_check": "This sort missed its lab check, of clean boundaries in metals. The median of three of our higher-energy boundaries stood for a polycrystal. The energies were measured hot, and ours are at 0 K. Works of separation are unchecked.", "our_tests": "These are of samples from all our crystals. Of 62 boundaries searched again, about three times as long and from other seeds, 4 fell by 3 to 5% in energy and no other by over 1%. In 30, grains 1.7 times as thick changed the energy by 1.3% on average (at most 6.5%), and the excess volume by 0.03 Å (10% of its mean). Relaxing 13 again, with no symmetry and the program's own tolerances and test for saddles, left 12 within 0.5%, while one grain of the other transformed. On six, VASP's r²SCAN was within 3% of our DFT code's in the work of separation, and in the energy within 4%, or 0.003 J/m² for a twin of 0.02.", "doubts": ["Some of these results are doubtful; see the notes after them."], "geometry": {"disorientation_deg": 38.9, "lower_grain's_directions": {"x": "[1-10]", "y": "[11 11 -10]"}, "r²SCAN_lattice_constants_A": [3.576, 3.576, 3.576], "in_series": ["the misorientation of the (114) twin, on other planes through [1-10], at 13.3° (the plane's inclination to (114))"]}, "boundary_energy_J_m2": {"r²SCAN": 0.684, "PBEsol": 0.71, "RPBE": 0.554}, "work_of_separation_J_m2": {"r²SCAN": 3.0, "PBEsol": 3.15, "RPBE": 2.11}, "agreement": "The methods agree on the sign of the boundary's energy, and span 23% of r²SCAN's value. The methods agree on the sign of the work of separation, and span 35% of r²SCAN's value.", "r²SCAN_form": {"about": "A bond joins atoms within 3.05 Å. An atom is disturbed if its nearest shells, of twelve or more atoms, lie, as a root mean square, over a tenth of the shortest bond from their places in either grain. A hole's radius is the distance from its middle to the nearest nucleus. Counts are for one boundary.", "excess_volume_A3_per_A2": 0.15, "repeat_in_coincidence_cells": 1, "repeat's_area_A2": 41.8, "the_boundary's_plane_is": "no mirror or glide plane", "disturbed_atoms_per_nm2": 45.5, "net_bonds_missing_per_nm2": 12.0, "bonds_cut_in_separation_per_nm2": 55.0, "shortest_distances_A": {"bicrystal": {"Cu–Cu": 2.34}, "bulk": {"Cu–Cu": 2.53}}, "roomiest_hole's_radius_A": {"bicrystal": 1.94, "bulk": 1.79}}, "r²SCAN_sites": {"about": "The 12 most disturbed of the boundary's unlike sites, and then the bulk's.", "columns": ["element", "height_over_the_boundary_A", "in_each_repeat", "bonds", "shortest_bond_A", "mean_bond_A", "voronoi_volume_A3", "bader_charge_e"], "rows": [["Cu", 0.38, 1, 11, 2.5, 2.56, 12.6, 0.02], ["Cu", -1.18, 1, 11, 2.42, 2.49, 11.5, -0.03], ["Cu", 0.15, 1, 11, 2.36, 2.49, 11.3, -0.02], ["Cu", -0.62, 1, 12, 2.49, 2.56, 12.0, 0.02], ["Cu", -0.37, 1, 12, 2.48, 2.58, 12.3, 0.03], ["Cu", 1.03, 1, 12, 2.44, 2.54, 11.5, 0.0], ["Cu", -1.34, 1, 12, 2.43, 2.52, 11.3, -0.02], ["Cu", -1.37, 1, 12, 2.51, 2.56, 11.9, 0.0], ["Cu", 0.7, 1, 11, 2.42, 2.5, 11.6, -0.02], ["Cu", 0.33, 1, 11, 2.38, 2.5, 11.6, 0.0], ["Cu", -2.17, 1, 11, 2.49, 2.58, 12.9, 0.04], ["Cu", -2.18, 1, 11, 2.4, 2.5, 11.6, 0.01], ["Cu", "bulk", null, 12, 2.53, 2.53, 11.4, 0.0]]}, "r²SCAN_other_forms": [{"repeat_in_coincidence_cells": 1, "boundary_energy_J_m2": 0.687, "excess_volume_A3_per_A2": 0.17}, {"repeat_in_coincidence_cells": 1, "boundary_energy_J_m2": 0.695, "excess_volume_A3_per_A2": 0.16}], "r²SCAN_structure": {"about": "The relaxed bicrystal, in Cartesian Å. One boundary lies at z = 13.27, and the other at about 0.", "cell": [[2.528, 0.0, 0.0], [1.264, 16.531, 0.0], [0.0, -7.394, 26.546]], "atoms": ["Cu 1.26 10.02 0.14", "Cu 1.26 4.06 0.39", "Cu 2.53 14.04 0.95", "Cu 2.53 8.07 1.11", "Cu 2.53 1.88 1.14", "Cu 1.26 12.07 1.80", "Cu 1.26 -0.21 1.94", "Cu 1.26 6.01 1.95", "Cu 2.53 10.10 2.45", "Cu 2.53 3.94 2.60", "Cu 1.26 14.32 3.05", "Cu 1.26 8.10 3.30", "Cu 1.26 1.89 3.36", "Cu 2.53 12.28 3.92", "Cu 2.53 6.06 4.09", "Cu 2.53 -0.10 4.26", "Cu 1.26 10.25 4.64", "Cu 1.26 4.01 4.79", "Cu 2.53 14.43 5.24", "Cu 2.53 8.21 5.45", "Cu 2.53 1.99 5.59", "Cu 1.26 12.41 6.08", "Cu 1.26 6.17 6.24", "Cu 1.26 0.00 6.52", "Cu 2.53 10.37 6.80", "Cu 2.53 4.12 6.96", "Cu 2.53 -1.99 7.45", "Cu 1.26 8.32 7.60", "Cu 1.26 2.10 7.81", "Cu 2.53 12.52 8.26", "Cu 2.53 6.28 8.40", "Cu 2.53 0.10 8.79", "Cu 1.26 10.47 8.95", "Cu 1.26 4.25 9.12", "Cu 1.26 -1.89 9.68", "Cu 2.53 8.43 9.75", "Cu 2.53 2.22 9.99", "Cu 1.26 12.59 10.44", "Cu 1.26 6.44 10.59", "Cu 2.53 10.53 11.10", "Cu 1.26 0.21 11.10", "Cu 2.53 4.46 11.25", "Cu 2.53 -1.88 11.91", "Cu 1.26 8.46 11.93", "Cu 1.26 2.50 12.09", "Cu 2.53 12.47 12.65", "Cu 2.53 6.51 12.91", "Cu 2.53 9.93 13.42", "Cu 2.53 4.13 13.61", "Cu 1.26 -0.50 13.65", "Cu 2.53 1.64 13.97", "Cu 2.53 -2.62 14.31", "Cu 1.26 8.16 14.57", "Cu 1.26 11.50 14.66", "Cu 1.26 5.75 15.04", "Cu 1.26 3.27 15.54", "Cu 1.26 0.87 15.90", "Cu 1.26 -1.46 16.09", "Cu 2.53 9.89 16.16", "Cu 1.26 -3.85 16.31", "Cu 2.53 7.34 16.60", "Cu 2.53 4.83 17.05", "Cu 2.53 2.33 17.51", "Cu 2.53 -0.12 17.83", "Cu 1.26 11.38 17.98", "Cu 2.53 -2.56 18.01", "Cu 1.26 8.87 18.16", "Cu 1.26 6.34 18.58", "Cu 1.26 3.82 19.03", "Cu 1.26 1.31 19.47", "Cu 1.26 -1.17 19.74", "Cu 1.26 -3.70 19.79", "Cu 2.53 10.31 19.85", "Cu 2.53 7.82 20.12", "Cu 2.53 5.31 20.55", "Cu 2.53 2.80 21.01", "Cu 2.53 0.26 21.43", "Cu 2.53 -4.83 21.58", "Cu 2.53 -2.24 21.61", "Cu 1.26 9.26 21.76", "Cu 1.26 6.80 22.08", "Cu 1.26 4.31 22.54", "Cu 1.26 1.80 22.99", "Cu 1.26 -3.54 23.28", "Cu 1.26 -0.75 23.43", "Cu 1.26 -5.93 23.50", "Cu 2.53 8.27 23.68", "Cu 2.53 5.87 24.05", "Cu 2.53 3.38 24.55", "Cu 2.53 -2.36 24.93", "Cu 2.53 0.98 25.02", "Cu 2.53 -4.78 25.28", "Cu 1.26 7.50 25.62", "Cu 1.26 -6.89 25.94", "Cu 1.26 5.01 25.98", "Cu 1.26 -0.79 26.17"]}, "notes_on_the_results": {"doubts": ["The grains are distorted even in their middles (an atom's neighbours lie up to 0.16 Å from their places), so the two boundaries interact. ", "Its other forms may differ from it only in their grains' thickness."]}, "run_times": ["search for the boundary's low forms, on the learned potential NEP89 (in LAMMPS) and the learned potential PET-MAD, 2 runs: 1,141 to 1,210 s each on 16 vCPUs (AMD EPYC).", "r²SCAN relaxation of the bulk, in our DFT code (1 atoms): 13 s on 16 vCPUs (AMD EPYC).", "r²SCAN relaxation of one form of the boundary, with single points of it and of the perfect crystal, in our DFT code, 4 runs (96 to 99 atoms): 398 to 652 s each on 16 vCPUs (AMD EPYC).", "r²SCAN single points of the bicrystal and the perfect crystal, in our DFT code, 2 runs (96 to 98 atoms): 3,938 to 4,861 s each on 16 vCPUs (AMD EPYC).", "search for the weakest cut, on the learned potential PET-MAD (96 atoms): 65 s on 16 vCPUs (AMD EPYC).", "r²SCAN relaxation and single point of the cleaved cell, in our DFT code, 2 runs (96 atoms): 1,613 to 3,147 s each on 32 vCPUs (AMD EPYC, Intel Xeon).", "PBEsol relaxation of the bulk, in our DFT code (1 atoms): 12 s on 16 vCPUs (AMD EPYC).", "PBEsol single points of the bicrystal and the perfect crystal, in our DFT code (96 atoms): 1,923 s on 16 vCPUs (AMD EPYC).", "PBEsol single point of the cleaved cell, in our DFT code (96 atoms): 819 s on 32 vCPUs (AMD EPYC).", "RPBE relaxation of the bulk, in our DFT code (1 atoms): 13 s on 16 vCPUs (AMD EPYC).", "RPBE single points of the bicrystal and the perfect crystal, in our DFT code (49 atoms): 1,823 s on 16 vCPUs (AMD EPYC).", "RPBE single point of the cleaved cell, in our DFT code (96 atoms): 750 s on 32 vCPUs (AMD EPYC).", "r²SCAN single points of the bicrystal and the perfect crystal, in our DFT code, in which at least one calculation stopped for want of memory: 1,432 s on 16 vCPUs (AMD EPYC).", "r²SCAN single points of the bicrystal and the perfect crystal, in our DFT code (96 atoms): 2,483 s on 32 vCPUs (AMD EPYC)."]}